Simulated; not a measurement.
{"formula": "Tm", "space_group": "P6_3/mmc", "property": "magnetic ground state among collinear orders", "method": {"name": "r²SCAN", "program": "our DFT code", "known_error": "On metals with no moment on V to Ni or in an f shell in our tests, it told rightly whether a magnet has a net moment or is an antiferromagnet in 4 of 7, gave moments to 7 of 18 that have no magnetic order, and made weak magnets' moments several times too large. Its competing phases and elements may have used one too. Put on one zero, their energies agreed within 0.13 meV per atom in nine of ten, but about one magnetic run in fifty ended in another state."}, "notes": ["The moments are spins alone, and a site's is that within a sphere whose radius is about 0.4 of its atom's shortest bond.", "Tm is calculated as trivalent, with its 4f electrons held in the core, so their moment and levels are left out. Its PAW file is pslibrary's, regenerated with an added f projector that was set by agreement with VASP.", "r²SCAN can give a metal moments that are too large, or that the real one lacks, and can choose the wrong order."], "caution": "Some of these results are doubtful; see the notes after them.", "structure": {"cell": {"a": 3.529, "c": 5.669}, "sites": [["Tm", "2c", "1/3", "2/3", 0.25]], "relaxed_in": "r²SCAN", "starting_structure": "a measured one from the Crystallography Open Database"}, "values": {"magnetic_order_without_4f_moments": "ferromagnetic", "kind_of_order_is_decided_in_this_method": true, "net_moment_without_4f_moments_μB_per_formula_unit": 0.59, "magnetisation_without_4f_moments_T": 0.23, "site_moments_without_4f_moments_μB": {"Tm": 0.34}, "spin_polarisation_at_fermi_level_percent_without_4f_moments": -4, "list_of_orders": [{"order": "parallel spins", "energy_meV_per_magnetic_atom": 0}, {"order": "spins opposed in half of the Tm–Tm pairs at 3.49 Å (0.2 μB on Tm)", "energy_meV_per_magnetic_atom": 10.6}, {"order": "no moments", "energy_meV_per_magnetic_atom": 31}]}, "ground_state": {"method": "r²SCAN", "program": "our DFT code", "energy_above_hull_meV_per_atom": 0}, "notes_on_the_results": {"notes": ["By their coarse meshes of k-points, the list's energies can be several meV off.", "Its only moments lie outside the 4f shells of Tm. The real crystal's order would be set by the 4f moments, which are left out.", "The polarisation is averaged over about 0.1 eV, and is negative since it favours the minority spin.", "This is the lowest state found from seven collinear starts. The list's distances and energies, per Tm, are from rougher runs with fewer k-points, on the structure relaxed from parallel spins. With the two compared states relaxed and with the full k-points, the best other state lies 8.7 meV per Tm higher."]}}